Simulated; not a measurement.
{"formula": "RbGdTe4", "space_group": "P4/nbm", "property": "infrared spectrum", "method": {"name": "r²SCAN+rVV10, from the harmonic vibrations at Γ and the Born charges, with those charges from Berry phases, and with the electronic permittivity in PBEsol", "program": "dft", "known_error": "In our tests of r²SCAN on 200 measured infrared and Raman lines of 41 crystals, half of the frequencies were within 1.6% and nine in ten within 7%, soft ones worst, but no intensity was compared with a measurement; none of those tests was on a magnet."}, "notes": ["By symmetry, the optical modes are 2A1g + B1g + 2B2g + 5Eg, seen in Raman spectra alone; 3A2u + 4Eu, seen in infrared spectra alone; and A1u + 3A2g + 2B1u + B2u, seen in neither.", "Only a few kinds of bond are examined in naming a mode's motion, so it may also stretch others.", "The magnetic order has less symmetry than the atoms, and the modes are averaged over its domains, so any splitting that it causes is left out.", "The lines are at their harmonic, transverse frequencies. Stability away from Γ wasn't calculated. Intensities are areas, averaged over directions and for a mole of the formula as it's written. A relative one has the largest as 100, and is null where symmetry forbids the line. Brackets give the direction of the field that is absorbed. Only the main shares of the kinetic energy are given.", "The values leave out spin–orbit coupling.", "The remaining notes are on the crystal's structure and ground state.", "r²SCAN+rVV10 can choose the wrong magnetic order, or give one to a crystal that really has none."], "caution": "The crystal's structure or ground state is in some doubt; see the notes after the results.", "values": {"infrared_active_lines": 7, "strongest_line_cm-1": 124, "its_intensity_km_per_mol": 351, "total_intensity_km_per_mol": 458, "highest_polar_longitudinal_frequency_cm-1": 169, "lines": [{"frequency_cm-1": 37, "symmetry": "A2g", "relative_intensity": null, "raman_active": false, "kinetic_energy": "Te 68%, Gd 27%", "motion": "turns Te₂ groups"}, {"frequency_cm-1": 50, "symmetry": "Eg", "relative_intensity": null, "raman_active": true, "kinetic_energy": "Te 44%, Rb 39%, Gd 17%"}, {"frequency_cm-1": 58, "symmetry": "Eg", "relative_intensity": null, "raman_active": true, "kinetic_energy": "Te 78%, Rb 19%", "motion": "shifts Te₂ groups"}, {"frequency_cm-1": 59, "symmetry": "Eu (⊥ c)", "relative_intensity": 4, "raman_active": false, "kinetic_energy": "Rb 81%, Te 16%"}, {"frequency_cm-1": 73, "symmetry": "B2g", "relative_intensity": null, "raman_active": true, "kinetic_energy": "Te 100%", "motion": "shifts Te₂ groups"}, {"frequency_cm-1": 77, "symmetry": "B1u", "relative_intensity": null, "raman_active": false, "kinetic_energy": "Te 100%", "motion": "shifts Te₂ groups"}, {"frequency_cm-1": 78, "symmetry": "Eg", "relative_intensity": null, "raman_active": true, "kinetic_energy": "Te 58%, Rb 25%, Gd 17%"}, {"frequency_cm-1": 83, "symmetry": "Eu (⊥ c)", "relative_intensity": 0, "raman_active": false, "kinetic_energy": "Te 79%, Gd 17%", "motion": "shifts Te₂ groups"}, {"frequency_cm-1": 84, "symmetry": "A2g", "relative_intensity": null, "raman_active": false, "kinetic_energy": "Rb 80%, Gd 20%"}, {"frequency_cm-1": 87, "symmetry": "Eu (⊥ c)", "relative_intensity": 3, "raman_active": false, "kinetic_energy": "Te 97%", "motion": "turns Te₂ groups"}, {"frequency_cm-1": 89, "symmetry": "A1u", "relative_intensity": null, "raman_active": false, "kinetic_energy": "Te 100%", "motion": "turns Te₂ groups"}, {"frequency_cm-1": 91, "symmetry": "A1g", "relative_intensity": null, "raman_active": true, "kinetic_energy": "Te 100%", "motion": "shifts Te₂ groups"}, {"frequency_cm-1": 96, "symmetry": "A2u (∥ c)", "relative_intensity": 18, "raman_active": false, "kinetic_energy": "Rb 86%"}, {"frequency_cm-1": 96, "symmetry": "Eg", "relative_intensity": null, "raman_active": true, "kinetic_energy": "Te 83%, Rb 16%", "motion": "shifts Te₂ groups"}, {"frequency_cm-1": 108, "symmetry": "B2u", "relative_intensity": null, "raman_active": false, "kinetic_energy": "Te 100%", "motion": "turns Te₂ groups"}, {"frequency_cm-1": 113, "symmetry": "B1g", "relative_intensity": null, "raman_active": true, "kinetic_energy": "Te 100%", "motion": "turns Te₂ groups"}, {"frequency_cm-1": 115, "symmetry": "A2g", "relative_intensity": null, "raman_active": false, "kinetic_energy": "Gd 53%, Te 32%", "motion": "stretches Gd–Te"}, {"frequency_cm-1": 123, "symmetry": "Eg", "relative_intensity": null, "raman_active": true, "kinetic_energy": "Gd 62%, Te 37%", "motion": "stretches Gd–Te"}, {"frequency_cm-1": 124, "symmetry": "Eu (⊥ c)", "relative_intensity": 100, "raman_active": false, "kinetic_energy": "Gd 59%, Te 40%", "motion": "stretches Gd–Te"}, {"frequency_cm-1": 130, "symmetry": "A2u (∥ c)", "relative_intensity": 5, "raman_active": false, "kinetic_energy": "Gd 72%, Te 27%", "motion": "stretches Gd–Te"}, {"frequency_cm-1": 169, "symmetry": "A2u (∥ c)", "relative_intensity": 0, "raman_active": false, "kinetic_energy": "Te 92%", "motion": "stretches Te–Te"}, {"frequency_cm-1": 169, "symmetry": "A1g", "relative_intensity": null, "raman_active": true, "kinetic_energy": "Te 100%", "motion": "stretches Te–Te"}, {"frequency_cm-1": 179, "symmetry": "B1u", "relative_intensity": null, "raman_active": false, "kinetic_energy": "Te 100%", "motion": "stretches Te–Te"}, {"frequency_cm-1": 181, "symmetry": "B2g", "relative_intensity": null, "raman_active": true, "kinetic_energy": "Te 100%", "motion": "stretches Te–Te"}]}, "structure": {"origin_choice": 2, "cell": {"a": 6.871, "c": 8.988}, "sites": [["Rb", "2a", 0.25, 0.25, 0], ["Gd", "2b", 0.25, 0.25, 0.5], ["Te", "8m", 0.1061, 0.8939, 0.2949]], "relaxed_in": "r²SCAN+rVV10", "starting_structure": "a measured one from the Crystallography Open Database"}, "ground_state": {"method": "r²SCAN+rVV10", "program": "dft", "energy_above_hull_meV_per_atom": 0, "magnetic_order": "antiferromagnetic"}, "notes_on_the_results": {"notes": ["HSE06 gave no electronic permittivity. One of its runs stopped before its end. So PBEsol stood in for HSE06. In our tests PBEsol+U's value was 8 to 34% above HSE06's in seven magnets, and 81% in one with a narrow gap, so it doesn't compare well with another crystal's in HSE06.", "The Born charges, as means over directions and each element's atoms, are 1.37 for Rb, 2.95 for Gd and −1.08 for Te. A line's dipole needn't follow from the mean Born charges, since their principal values run from 1.07 to 1.99 for Rb, from 1.47 to 3.68 for Gd and from −2.35 to 0.09 for Te.", "The remaining notes are on the crystal's structure and ground state.", "In r²SCAN+rVV10, a gap as narrow as this crystal's is often half the real one, or less."]}, "run_times": {"this_property": ["r²SCAN+rVV10 finite-difference Γ-point phonons with their ground state (24 atoms, 72 k-points, spin-polarised): 23 min on 16 vCPUs (AMD EPYC).", "r²SCAN+rVV10 single point with Berry-phase polarisation, 13 runs (24 atoms, 4×4×4 k-mesh, spin-polarised): 31 s to 2.8 min each on 16 vCPUs (AMD EPYC), summing to 27 min.", "HSE06 single point (24 atoms, 16 k-points, spin-polarised): 5.3 min on 16 vCPUs (AMD EPYC).", "HSE06 DFPT permittivity and Born charges with their ground state, unfinished (24 atoms, 16 k-points, spin-polarised): 10 h on 32 vCPUs (AMD EPYC).", "PBEsol single point (24 atoms, 16 k-points, spin-polarised): 23 s on 4 vCPUs (AMD EPYC).", "PBEsol single point (24 atoms, 72 k-points, spin-polarised): 19 s on 16 vCPUs (AMD EPYC).", "PBEsol single point with band energies, 3 runs (24 atoms, 72 k-points, spin-polarised): from 29 s (bands at 15 k-points) to 50 s (bands at 31 k-points) on 16 vCPUs (AMD EPYC), summing to 2.1 min.", "PBEsol DFPT permittivity and Born charges with their ground state (24 atoms, 72 k-points, further k-points of its own for the field's response, spin-polarised): 10 min on 16 vCPUs (AMD EPYC).", "Together these used 338 vCPU-hours."]}}